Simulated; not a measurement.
{"formula": "ZnMnSnF6", "space_group": "P-31c", "property": "surface energy and band edges", "of": {"face": "(1 0 -1 0)", "termination": "half a plane of Sn2F4, with ZnMn at 1.58 Å beneath it as cut"}, "method": {"name": "r²SCAN+U (U = 1.7 eV on Mn) on a slab", "program": "dft"}, "notes": ["The cut leaves half of one plane on each side, and a face that ends in a whole plane can have very different values.", "The cut breaks 7.2 Sn–F (2.42 Å), 3.6 Mn–F (2.12 Å) and 3.6 Zn–F (2.04 Å) bonds per nm², for the two new faces together.", "With a U, the d or f electrons at a face may have several states, and no other was sought.", "The slab is bare and stoichiometric. A learned potential (PET-OMat) chose its cut and starting positions, from which r²SCAN+U relaxed it.", "The values leave out spin–orbit coupling.", "The remaining notes are on the crystal's structure and ground state.", "In our tests on five chlorides and bromides, the gap in r²SCAN with a U was up to 1.5 eV too narrow. We have tested no fluoride, whose gap may be several eV too narrow.", "r²SCAN+U can choose the wrong magnetic order, or give one to a crystal that really has none."], "caution": "Some of these results are doubtful; see the notes after them.", "values": {"surface_energy_J_per_m2": null, "ionisation_energy_eV": null, "electron_affinity_eV": null}, "structure": {"cell": {"a": 5.462, "c": 10.104}, "sites": [["Zn", "2c", "1/3", "2/3", 0.25], ["Mn", "2d", "2/3", "1/3", 0.25], ["Sn", "2b", 0, 0, 0], ["F", "12i", 0.0118, 0.3645, 0.1401]], "relaxed_in": "r²SCAN+U (U = 1.7 eV on Mn)", "starting_structure": "a calculated one from the Alexandria database", "slab": {"atoms": 54, "thickness_A": 14.2, "surface_cell": {"a": 5.46, "b": 10.1, "gamma": 90.0}}}, "ground_state": {"method": "r²SCAN+U", "program": "dft", "energy_above_hull_meV_per_atom": 60, "magnetic_order": "ferromagnetic", "kind_of_order_is_decided_in_this_method": false}, "notes_on_the_results": {"notes": ["More than 3.5 Å below the face, neighbouring atoms move 0.8 Å against each other as the slab relaxes, so it may no longer be a piece of this crystal. So its figures are unreliable, and none is given as a value.", "The remaining notes are on the crystal's structure and ground state.", "The magnetic order is undecided, since the lowest states are too close to rank with confidence.", "The gap depends on the order: in r²SCAN+U and on the same k-points, another state, with opposed spins and no net moment, has a gap that is 0.27 eV wider."], "on_the_method": {"known_error": "None applies, since it gives no value."}}, "run_times": {"this_property": ["The learned potential PET-OMat, first guess at the structure, which DFT may not use (18 atoms): 8 s on 4 vCPUs (AMD EPYC).", "The learned potential PET-OMat, screening and relaxations of candidate slabs, 4 runs: from 75 s (at most 96 atoms, 1 face) to 6.6 min (at most 96 atoms, 12 faces) on 16 vCPUs, summing to 13 min.", "r²SCAN+U relaxation in a fixed cell, 6 runs (6 k-points, spin-polarised, cell with vacuum): from 45 s (54 atoms, 7 steps) to 2.4 min (72 atoms, 16 steps) on 16 vCPUs (AMD EPYC), summing to 11 min.", "r²SCAN+U single point, 9 runs (spin-polarised): from 18 s (36 atoms, 36 k-points) to 1.8 min (90 atoms, 8 k-points, cell with vacuum) on 16 vCPUs (AMD EPYC), summing to 6.6 min.", "r²SCAN+U single point, 2 runs (18 atoms, spin-polarised): 29 s (48 k-points) and 31 s (56 k-points) on 4 vCPUs (AMD EPYC).", "r²SCAN+U single point with band energies, 2 runs (90 atoms, 8 k-points, bands at 22 k-points, spin-polarised, cell with vacuum): 2.2 to 3.2 min each on 16 vCPUs (AMD EPYC).", "r²SCAN+U single point with band energies (18 atoms, 32 k-points, bands at 1 k-point, spin-polarised): 8 s on 4 vCPUs (AMD EPYC).", "HSE06 single point with band energies (18 atoms, 32 k-points, bands at 1 k-point, spin-polarised): 56 s on 16 vCPUs (AMD EPYC).", "HSE06 single point, 2 runs (54 atoms, spin-polarised, cell with vacuum): 2.6 min (3 k-points) and 4.4 min (6 k-points) on 16 vCPUs (AMD EPYC).", "Together these used 12 vCPU-hours.", "These runs were for 4 cuts of its faces together."]}}